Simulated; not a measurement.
{"material": "amorphous SiO₂/largely crystalline HfO₂ with an oxide layer of 75% Po and 25% Ga", "family": "dipole layers between amorphous silica and largely crystalline hafnia", "design": {"dopant": "Po", "codopant": "Ga", "share": 25}, "added_cations_1e14_per_cm2": {"Ga": 1.81, "Po": 5.44}, "method": "Learned potentials made this structure. NEP89 quenched the two films, and PET-MAD relaxed them, and then, with every mass set to 25 u, melted the middle of the stack at 5000 K, held it at 3200 K for 4.5 ps, cooled it to 1400 K in 9 ps and then to 100 K, and relaxed it. r²SCAN at 500 eV (PAW, Γ point, dipole correction) then relaxed it for up to 12 steps, towards 0.12 eV/Å. Atoms tagged 0 stayed where the potentials put them, and those tagged 2 moved as one body. The undoped stacks' and crystalline oxides' values were calculated beforehand in the DFT code, with the same PAW files. A threshold shift is the vacuum step of a blank, which is the same stack with a layer of HfO₂, less this stack's.", "check_against_measurements": "This method missed its check: for six elements, differences between mean shifts were 0.32 V off, where 0.25 was allowed and predicting no change gives 0.44. That supports a large change's direction, and not its size. The other quantities are unchecked. No measured shift was compared for Ga. No measured shift was compared for Po.", "limits": "There is no silicon channel, gate metal or fixed charge, and the layer was put at the interface by hand. The potentials have no explicit long-range electrostatics. PET-MAD's energies favour large dipoles more than r²SCAN's do, so it probably exaggerates differences between layers. The slab's free faces can set its gap. The melt's height is fixed by an assumed volume for each oxide, which the added thickness mostly repeats.", "note": "This is one small glass. Its step scatters from glass to glass by 0.6 to 1.2 V, depending on the layer, so only the mean of many is a prediction. A state's shares are as the DFT code divides it among the atoms, and another division would give other shares.", "zero_of_the_shifts": "The blank only adds HfO₂ to HfO₂, which should shift nothing, yet its vacuum step lies 0.26 ± 0.05 V from that of the stack with no layer, for an unknown cause. So the zero of these shifts is unsure by about that much, and those from the blank were mostly more negative than the measured ones.", "threshold_shift_of_all_cells_V": {"mean": -0.705, "standard_error": 0.066, "cells": 123, "mean_from_the_stack_with_no_layer": -0.446}, "r2SCAN": {"vacuum_step_hafnia_less_silica_eV": -1.016, "slab_gap_eV": 2.872, "highest_filled_state_shares": {"Si": 0.0, "O": 0.95, "Hf": 0.04, "Ga": 0.0, "Po": 0.0}, "lowest_empty_state_shares": {"Si": 0.02, "O": 0.46, "Hf": 0.03, "Ga": 0.0, "Po": 0.49}, "threshold_shift_V": -1.385, "largest_force_left_eV_per_angstrom": 0.178, "dopants": {"Ga": {"effective_coordination_number": 3.96, "oxygen_bond_angstrom": 1.855, "share_of_its_oxygens_on_Si": 0.62, "share_of_its_oxygens_on_Hf": 0.38}, "Po": {"effective_coordination_number": 3.49, "oxygen_bond_angstrom": 2.065, "share_of_its_oxygens_on_Si": 0.38, "share_of_its_oxygens_on_Hf": 0.62}}, "Si_O_Si_bridges": 38, "oxygens_on_one_Si": 20, "O_O_bonds": 0}, "structure_from_the_learned_potentials": {"cell_angstrom": [10.5, 10.5, 29.0], "elements": "Si O O O O O Si Si Si O O Si O O O O Si O Si O O Si Si O O O Si O O Si O O Si Si O Si O Si O O Si Si Si O O O O O Si O O O O O O O O O Si O O O Si O Si O Si O O O Si O Hf Hf Hf O O O O O O O O O O O O Hf Hf Hf O O Hf Hf Hf O Hf Hf O Hf Hf O O O O O Hf O O O Hf Hf O Hf O O O Hf O Hf O O O O O O O O Hf O O O O O O Hf Hf Hf O Hf O O O O Ga Po O O O O O O Po O O O Po Po O O O Po O O Ga O Po", "tags": "11100010111010010101100000010100011110001100100101010010101101101001010122221122211221111112112221212121112211112111221221111222221221212221112211111111111111111111111", "positions_angstrom": [[9.784, 6.545, 10.69], [8.992, 5.552, 9.674], [4.066, 0.426, 9.401], [1.648, 9.165, 5.412], [3.771, 7.743, 5.035], [7.476, 1.032, 5.676], [1.7, 2.195, 12.32], [8.667, 5.42, 8.089], [8.327, 8.338, 16.006], [2.047, 9.518, 10.413], [5.499, 10.352, 15.565], [5.131, 8.196, 5.822], [9.614, 7.575, 16.541], [7.151, 5.95, 7.969], [3.136, 3.356, 6.978], [5.405, 8.352, 13.811], [9.757, 3.975, 6.066], [0.685, 5.806, 10.989], [4.71, 3.02, 6.95], [2.434, 3.164, 13.38], [1.885, 4.434, 9.052], [0.182, 9.459, 6.029], [2.316, 7.725, 5.731], [6.136, 0.165, 7.698], [9.752, 8.157, 5.691], [8.655, 4.036, 7.255], [6.038, 0.501, 6.138], [2.819, 1.26, 11.601], [9.465, 2.635, 5.261], [1.666, 4.608, 10.628], [4.958, 1.707, 6.012], [1.26, 6.576, 5.312], [10.224, 6.617, 5.876], [3.313, 10.457, 10.759], [2.526, 7.562, 12.277], [6.005, 1.033, 14.577], [0.173, 0.362, 16.49], [5.891, 5.716, 6.98], [1.317, 1.88, 8.279], [0.708, 3.971, 6.783], [5.47, 1.144, 8.928], [3.458, 6.771, 11.214], [0.189, 0.71, 8.438], [9.818, 6.382, 7.448], [10.212, 8.035, 10.152], [0.458, 9.828, 7.604], [9.933, 0.17, 5.313], [6.421, 1.243, 10.214], [9.016, 1.282, 6.029], [1.132, 3.197, 11.174], [6.062, 6.858, 5.806], [10.436, 0.223, 9.935], [9.345, 1.273, 7.65], [4.539, 5.926, 7.872], [3.42, 7.38, 9.717], [2.402, 7.455, 7.341], [6.736, 1.977, 15.708], [9.585, 5.311, 5.138], [0.454, 9.379, 10.702], [3.114, 5.16, 11.219], [4.741, 8.423, 7.392], [4.995, 6.971, 11.694], [0.894, 1.809, 16.578], [5.104, 2.772, 8.494], [5.378, 8.496, 12.22], [5.697, 9.625, 5.315], [1.774, 3.389, 7.849], [8.959, 6.662, 12.063], [5.662, 4.224, 6.38], [6.795, 8.886, 11.569], [3.788, 7.325, 8.148], [4.34, 9.651, 11.721], [4.526, 4.493, 23.526], [8.026, 9.746, 23.544], [6.276, 1.829, 22.429], [8.026, 0.714, 22.151], [2.344, 2.255, 16.07], [9.8, 2.375, 20.34], [6.278, 8.451, 23.913], [4.527, 3.24, 21.941], [8.03, 8.495, 21.958], [8.052, 9.82, 16.646], [0.255, 9.322, 12.347], [6.274, 5.64, 23.958], [6.273, 0.394, 23.965], [4.621, 0.777, 19.011], [3.228, 4.258, 19.403], [1.0, 8.584, 19.826], [5.438, 3.628, 15.981], [4.581, 2.781, 19.728], [6.813, 9.87, 19.114], [4.526, 0.713, 22.143], [7.996, 8.501, 19.862], [9.933, 6.311, 18.22], [4.526, 9.747, 23.54], [1.026, 0.714, 22.144], [1.026, 4.494, 23.531], [6.349, 5.964, 18.61], [4.528, 8.492, 21.957], [6.156, 0.631, 17.587], [8.025, 4.493, 23.529], [2.667, 7.296, 20.297], [2.776, 0.397, 23.962], [6.387, 1.935, 20.378], [8.054, 1.612, 18.146], [2.392, 9.888, 19.381], [2.778, 7.083, 22.438], [9.773, 3.201, 23.904], [8.632, 4.554, 18.474], [1.37, 5.631, 14.029], [2.709, 5.997, 18.598], [1.172, 3.206, 19.789], [9.779, 8.453, 23.914], [7.973, 3.014, 19.731], [1.167, 7.423, 18.199], [8.0, 7.141, 18.372], [8.027, 5.968, 22.146], [9.775, 1.832, 22.433], [0.022, 2.799, 15.492], [9.778, 7.084, 22.439], [2.778, 5.642, 23.959], [6.57, 4.958, 16.755], [0.645, 2.309, 18.09], [9.795, 7.282, 20.261], [0.811, 5.087, 19.242], [2.777, 3.201, 23.896], [1.022, 3.241, 21.947], [9.777, 0.396, 23.965], [2.776, 1.83, 22.427], [8.026, 3.241, 21.944], [2.74, 2.023, 20.37], [9.776, 5.641, 23.959], [1.028, 5.966, 22.145], [3.125, 7.773, 15.292], [1.026, 8.492, 21.957], [4.974, 8.315, 15.803], [1.026, 9.748, 23.54], [6.277, 7.084, 22.437], [6.275, 3.199, 23.898], [1.834, 4.164, 15.377], [5.214, 2.587, 17.677], [2.604, 5.139, 16.82], [4.528, 5.966, 22.14], [2.776, 8.454, 23.911], [7.064, 0.191, 11.507], [4.34, 9.33, 19.558], [4.596, 6.693, 17.986], [0.007, 5.049, 16.62], [8.604, 8.377, 14.319], [6.868, 7.536, 15.909], [4.797, 9.332, 17.516], [9.736, 9.657, 19.198], [4.563, 3.681, 13.022], [4.715, 1.948, 14.146], [6.898, 0.626, 13.336], [3.929, 4.465, 14.81], [1.525, 7.574, 14.086], [8.86, 3.974, 16.226], [6.314, 4.222, 14.001], [8.886, 5.298, 14.54], [0.564, 1.416, 13.104], [7.641, 6.552, 13.625], [8.826, 0.564, 11.697], [6.185, 4.304, 19.646], [9.321, 0.239, 17.766], [6.384, 7.237, 20.305], [9.546, 0.102, 13.46]]}, "structure_after_r2SCAN": {"cell_angstrom": [10.5, 10.5, 29.0], "elements": "Si O O O O O Si Si Si O O Si O O O O Si O Si O O Si Si O O O Si O O Si O O Si Si O Si O Si O O Si Si Si O O O O O Si O O O O O O O O O Si O O O Si O Si O Si O O O Si O Hf Hf Hf O O O O O O O O O O O O Hf Hf Hf O O Hf Hf Hf O Hf Hf O Hf Hf O O O O O Hf O O O Hf Hf O Hf O O O Hf O Hf O O O O O O O O Hf O O O O O O Hf Hf Hf O Hf O O O O Ga Po O O O O O O Po O O O Po Po O O O Po O O Ga O Po", "tags": "11100010111010010101100000010100011110001100100101010010101101101001010122221122211221111112112221212121112211112111221221111222221221212221112211111111111111111111111", "positions_angstrom": [[9.883, 6.521, 10.686], [9.07, 5.55, 9.654], [4.212, 0.414, 9.474], [1.648, 9.165, 5.412], [3.771, 7.743, 5.035], [7.476, 1.032, 5.676], [2.056, 2.288, 12.415], [8.667, 5.42, 8.089], [8.842, 8.574, 15.928], [2.168, 9.673, 10.514], [5.912, 10.579, 15.58], [5.131, 8.196, 5.822], [10.205, 7.835, 16.377], [7.151, 5.95, 7.969], [3.136, 3.356, 6.978], [5.817, 8.388, 13.844], [9.757, 3.975, 6.066], [0.733, 5.73, 11.071], [4.71, 3.02, 6.95], [2.804, 3.347, 13.376], [1.918, 4.432, 9.059], [0.182, 9.459, 6.029], [2.316, 7.725, 5.731], [6.136, 0.165, 7.698], [9.752, 8.157, 5.691], [8.655, 4.036, 7.255], [6.038, 0.501, 6.138], [3.192, 1.371, 11.7], [9.465, 2.635, 5.261], [1.813, 4.642, 10.651], [4.958, 1.707, 6.012], [1.26, 6.576, 5.312], [10.224, 6.617, 5.876], [3.502, 10.51, 10.868], [2.65, 7.656, 12.299], [6.369, 1.238, 14.551], [0.783, 0.527, 16.467], [5.891, 5.716, 6.98], [1.317, 1.88, 8.279], [0.708, 3.971, 6.783], [5.557, 1.168, 8.937], [3.605, 6.896, 11.24], [0.189, 0.71, 8.438], [9.818, 6.382, 7.448], [10.429, 7.985, 10.167], [0.458, 9.828, 7.604], [9.933, 0.17, 5.313], [6.585, 1.328, 10.155], [9.016, 1.282, 6.029], [1.413, 3.206, 11.244], [6.062, 6.858, 5.806], [10.446, 0.157, 9.914], [9.345, 1.273, 7.65], [4.539, 5.926, 7.872], [3.511, 7.477, 9.729], [2.402, 7.455, 7.341], [7.212, 2.215, 15.582], [9.585, 5.311, 5.138], [0.584, 9.38, 10.7], [3.257, 5.277, 11.179], [4.741, 8.423, 7.392], [5.15, 7.077, 11.729], [1.508, 1.968, 16.518], [5.104, 2.772, 8.494], [5.639, 8.59, 12.256], [5.697, 9.625, 5.315], [1.774, 3.389, 7.849], [8.952, 6.676, 11.985], [5.662, 4.224, 6.38], [6.983, 9.05, 11.49], [3.788, 7.325, 8.148], [4.482, 9.67, 11.845], [5.201, 4.75, 23.438], [8.701, 10.002, 23.456], [6.95, 2.086, 22.341], [8.701, 0.97, 22.064], [2.945, 2.391, 15.958], [10.453, 2.645, 20.241], [6.952, 8.708, 23.825], [5.202, 3.497, 21.853], [8.704, 8.752, 21.871], [8.619, 10.081, 16.555], [0.281, 9.38, 12.316], [6.948, 5.897, 23.871], [6.947, 0.651, 23.877], [5.288, 1.053, 18.993], [3.891, 4.595, 19.46], [1.659, 8.818, 19.736], [5.864, 3.855, 15.897], [5.231, 3.078, 19.661], [7.51, 10.143, 19.045], [5.201, 0.97, 22.056], [8.655, 8.74, 19.783], [10.588, 6.567, 18.086], [5.2, 10.004, 23.453], [1.7, 0.971, 22.057], [1.7, 4.751, 23.443], [6.991, 6.254, 18.43], [5.203, 8.75, 21.87], [6.745, 0.862, 17.547], [8.699, 4.75, 23.442], [3.356, 7.56, 20.168], [3.45, 0.654, 23.874], [7.059, 2.233, 20.281], [8.689, 1.909, 18.014], [3.037, 10.16, 19.388], [3.452, 7.34, 22.35], [10.447, 3.458, 23.816], [9.23, 4.826, 18.333], [1.797, 5.88, 14.157], [3.346, 6.222, 18.501], [1.83, 3.457, 19.713], [10.454, 8.71, 23.827], [8.627, 3.292, 19.656], [1.818, 7.669, 18.071], [8.672, 7.397, 18.276], [8.701, 6.225, 22.058], [10.45, 2.088, 22.345], [0.588, 2.964, 15.479], [10.452, 7.341, 22.351], [3.452, 5.899, 23.871], [7.119, 5.126, 16.585], [1.318, 2.562, 18.008], [10.461, 7.521, 20.16], [1.458, 5.336, 19.11], [3.452, 3.458, 23.809], [1.696, 3.498, 21.859], [10.452, 0.653, 23.878], [3.451, 2.087, 22.34], [8.7, 3.498, 21.856], [3.404, 2.293, 20.273], [10.45, 5.898, 23.871], [1.702, 6.223, 22.057], [3.525, 8.045, 15.343], [1.701, 8.749, 21.869], [5.419, 8.475, 15.907], [1.701, 10.005, 23.452], [6.951, 7.341, 22.35], [6.949, 3.456, 23.81], [2.358, 4.343, 15.366], [5.767, 2.857, 17.595], [3.367, 5.112, 16.821], [5.202, 6.223, 22.052], [3.451, 8.711, 23.823], [7.341, 0.345, 11.45], [4.974, 9.628, 19.603], [5.218, 6.966, 17.72], [0.61, 5.246, 16.55], [8.971, 8.598, 14.255], [7.372, 7.781, 16.003], [5.417, 9.56, 17.576], [10.385, 9.891, 19.108], [4.945, 3.905, 12.922], [5.157, 2.274, 14.151], [7.109, 0.693, 13.278], [4.386, 4.788, 14.638], [1.891, 7.801, 14.219], [9.43, 4.144, 16.213], [6.738, 4.519, 13.769], [9.317, 5.488, 14.586], [0.988, 1.391, 13.183], [7.931, 6.625, 13.733], [9.042, 0.976, 11.74], [6.84, 4.612, 19.492], [9.897, 0.461, 17.697], [7.005, 7.505, 20.16], [9.797, 0.288, 13.407]]}, "run_times": ["melt and quench of 2 cells with the learned potential PET-MAD, 64 runs (167 atoms): 2,151 to 11,276 s each on 4 vCPUs (AMD EPYC, Intel Xeon).", "r²SCAN relaxation, 127 runs (167 atoms): 520 to 3,984 s each on 16 vCPUs (AMD EPYC, Intel Xeon).", "HSE06 single point, 4 runs (167 atoms): 663 to 1,108 s each on 16 vCPUs (AMD EPYC, Intel Xeon)."]}